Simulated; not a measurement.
{"formula": "NbSiP", "space_group": "I4/mmm", "property": "Bader charges", "method": {"name": "r²SCAN, with Bader's analysis of the density", "program": "our DFT code", "known_error": "In our tests on over 100 crystals, our DFT code's and VASP's mean charges of an element differed by 0.01 e in the median, and by about 0.3 e at most, in perchlorates, where our DFT code's match a calculation with all the electrons."}, "notes": ["A Bader charge is not an oxidation state: in a salt it's usually smaller, and in an alloy it also counts how the atoms share the space.", "Our own script averages the atoms' charges, and gives any maximum of the density on a bond between two like atoms of a non-metal or metalloid to those atoms.", "Electrons between the atoms, as in an electride, count as an atom's unless the density has a maximum there."], "caution": "The crystal's structure or ground state is in some doubt; see the notes after the results.", "structure": {"cell": {"a": 3.429, "c": 16.185}, "sites": [["Nb", "4e", 0, 0, 0.1251], ["Si", "4d", 0, 0.5, 0.25], ["P", "4e", 0, 0, 0.4333]], "relaxed_in": "r²SCAN", "starting_structure": "a calculated one from the Alexandria database"}, "values": {"mean_charges_e": {"Nb": 1.2, "Si": -0.38, "P": -0.82}, "mean_basin_volumes_Å3": {"Nb": 14.1, "Si": 14.6, "P": 18.9}}, "ground_state": {"method": "r²SCAN", "program": "our DFT code", "energy_above_hull_meV_per_atom": 106, "magnetic_order": "none"}, "notes_on_the_results": {"notes": ["The remaining notes are on the crystal's structure and ground state.", "Another structure of this formula, one built by analogy with a form of NbSiAs, in space group P4/nmm, lies 90 meV per atom below the crystal."]}, "run_times": {"this_property": ["Our DFT code, r²SCAN single point with Bader charges (6 atoms, 1,125 k-points): 18 s on 4 vCPUs (Intel Xeon)."]}}